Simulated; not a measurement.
{"formula": "PdVF6", "space_group": "P-1", "property": "lattice thermal conductivity", "of": {"temperature_K": 300}, "method": {"name": "the phonons' Boltzmann equation with three-phonon, four-phonon and isotope scattering but none by spins, and wave-like tunnelling between branches, on forces from r²SCAN+U", "program": "The DFT code, phono3py 4.13 and FourPhonon 1.3, with our own scripts for the force constants", "known_error": "In our test of r²SCAN near 300 K on 44 crystals that are bonded in three dimensions, it lay typically 13% above single crystals' measured values and 50% above polycrystals', and one in ten was off by a factor of 2. None of those was a metal or a magnet, or held hydrogen."}, "notes": ["The crystal is taken as perfectly ordered, and any mixing of its elements on one kind of site, as in a solid solution, would usually lower the conductivity, and greatly if their masses differ widely.", "The conductivity is a mean over directions, for the perfect lattice as it is at 0 K, whether or not that survives to this temperature.", "The force constants were fitted to the forces in 86 randomly displaced supercells, with Born charges found by perturbation theory with PBEsol+U, on the crystal as relaxed in that, with a U of 3.5 eV on Pd and 2.4 eV on V.", "The forces are those of the antiferromagnetic state that was calculated, at 0 K. Heat that the spins carry is left out, and so is their scattering of phonons. That scattering would lower the lattice's part, above all where the spins are disordered. In our test at 300 K, MnF₂, MnO and MnTe, and NiO and Fe₂O₃ with a U, came out at 0.7 to 1.4 times their measured conductivities, but Cr₂O₃ at 3.4 times.", "The strongest bonds set the cubic forces' share, which says little of a loosely held atom.", "The carriers' medians are weighted by the heat that each mode carries, and that of the free path needn't be the product of the other two. These medians follow whichever modes still carry the heat, so more scattering can raise them.", "Branches are counted from the lowest at each wavevector.", "The phonons' mesh has 1,331 wavevectors, and a listed mode's share of the heat is that of all its equivalent wavevectors together. The modes nearest Γ also stand for the longer waves that the mesh misses, so their shares, and those of the lowest frequencies, depend on the mesh.", "Tunnelling between branches is in the conductivity, and is left out of the shares of the heat and of the medians.", "An element's sites are numbered in the order in which the structure lists them.", "The heat capacity and the diffusivity too are the vibrations' alone.", "Wavevectors q are in the reciprocal axes of the conventional cell.", "The remaining notes are on the crystal's structure and ground state.", "r²SCAN+U can choose the wrong magnetic order, or give one to a crystal that really has none.", "With a U, an order of the d orbitals can distort a crystal far more than it really does."], "caution": "The crystal's structure or ground state is in some doubt; see the notes after the results.", "values": {"conductivity_W_per_m_K": 5.2, "conductivity_by_axis_W_per_m_K": {"a": 4.9, "b": 5.1, "c": 6.2}, "principal_conductivities_W_per_m_K": [4.1, 5.1, 6.3], "isotopically_pure_conductivity_W_per_m_K": 5.2, "conductivity_in_100_nm_grains_W_per_m_K": 3.7, "conductivity_by_axis_within_one_100_nm_grain_W_per_m_K": {"a": 3.5, "b": 3.6, "c": 4.4}, "frequency_below_which_heat_is_carried_in_100_nm_grains_cm-1": {"50%": 58, "90%": 153}, "percent_of_heat_by_the_lowest_three_branches_in_100_nm_grains": 84, "lattice_thermal_diffusivity_mm2_per_s": 1.9, "isochoric_heat_capacity_MJ_per_m3_K": 2.67, "heat_carriers": {"median_free_path_nm": 26, "median_speed_km_per_s": 2.9, "median_lifetime_ps": 8.7, "percent_of_heat_capacity_that_carries_half_the_heat": 1.2}, "frequency_below_which_heat_is_carried_cm-1": {"50%": 47, "90%": 123}, "percent_of_heat_by_frequency_cm-1": {"0 to 20": 13, "20 to 40": 28, "40 to 60": 24, "60 to 80": 18, "80 to 100": 6, "100 to 120": 1, "120 to 140": 2, "140 to 160": 2, "160 to 180": 1, "180 to 200": 1, "over 200": 5}, "percent_of_heat_by_branch": {"1": 41, "2": 32, "3": 16, "4": 2, "5": 1, "6": 1, "7 to 24": 7}, "modes_that_carry_the_most_heat": [{"branch": 1, "at": "q = (1/11, 0, −1/11)", "equivalent_wavevectors": 2, "frequency_cm-1": 19, "speed_km_per_s": 4.5, "lifetime_ps": 38, "percent_of_heat": 1.8}, {"branch": 1, "at": "q = (0, 1/11, 0)", "equivalent_wavevectors": 2, "frequency_cm-1": 18, "speed_km_per_s": 4.4, "lifetime_ps": 38, "percent_of_heat": 1.6}, {"branch": 2, "at": "q = (−1/11, 1/11, 1/11)", "equivalent_wavevectors": 2, "frequency_cm-1": 15, "speed_km_per_s": 2.8, "lifetime_ps": 95, "percent_of_heat": 1.5}, {"branch": 3, "at": "q = (0, 0, 1/11)", "equivalent_wavevectors": 2, "frequency_cm-1": 27, "speed_km_per_s": 4.1, "lifetime_ps": 43, "percent_of_heat": 1.5}, {"branch": 3, "at": "q = (1/11, 0, −1/11)", "equivalent_wavevectors": 2, "frequency_cm-1": 26, "speed_km_per_s": 4.6, "lifetime_ps": 28, "percent_of_heat": 1.3}, {"branch": 3, "at": "q = (0, 1/11, 0)", "equivalent_wavevectors": 2, "frequency_cm-1": 26, "speed_km_per_s": 4.2, "lifetime_ps": 33, "percent_of_heat": 1.3}, {"branch": 2, "at": "q = (1/11, −1/11, 0)", "equivalent_wavevectors": 2, "frequency_cm-1": 23, "speed_km_per_s": 4.0, "lifetime_ps": 36, "percent_of_heat": 1.3}, {"branch": 1, "at": "q = (0, 1/11, −1/11)", "equivalent_wavevectors": 2, "frequency_cm-1": 11, "speed_km_per_s": 2.9, "lifetime_ps": 74, "percent_of_heat": 1.3}], "heat_capacity_weighted_anharmonic_linewidth_percent_of_frequency": 3.3, "cubic_forces_at_classical_thermal_displacements_percent_of_harmonic": 21, "four_phonon_percent_of_heat_carrying_phonons_scattering": 12, "tunnelling_percent_of_conductivity": 5}, "structure": {"cell": {"a": 5.038, "b": 5.049, "c": 5.471, "alpha": 90.14, "beta": 116.81, "gamma": 119.74}, "sites": [["Pd", "1a", 0, 0, 0], ["V", "1g", 0, 0.5, 0.5], ["F", "2i", 0.1359, 0.7163, 0.26], ["F", "2i", 0.1438, 0.8756, 0.722], ["F", "2i", 0.4507, 0.5904, 0.7324]], "relaxed_in": "r²SCAN+U (U = 1 eV on V)", "starting_structure": "a calculated one from the Open Quantum Materials Database"}, "ground_state": {"method": "r²SCAN+U", "program": "dft", "energy_above_hull_meV_per_atom": 0, "magnetic_order": "antiferromagnetic"}, "notes_on_the_results": {"notes": ["The direction of the lowest principal value lies 16° from the normal to b and c.", "The conductivity would be 14% higher without four-phonon scattering, and unchanged in the relaxation-time approximation.", "Our own correction for the longest sound waves, which phono3py's mesh samples poorly, gives 11% of the conductivity.", "The grains' walls are taken to scatter every phonon. The conductivity in grains includes 0.29 W/(m K) of tunnelling, which was calculated again with the walls' scattering added to the modes' widths. The values by axis within one grain include tunnelling.", "Tunnelling isn't calculated again for the mean values without four-phonon scattering and with one isotope of each element, but is held at 0.28 W/(m K).", "By the fitted force constants, the lowest optical mode at Γ is 121 cm⁻¹, with 100% of its kinetic energy on F (52% on F3 and 33% on F1); and the lowest mode of the waves that double the cell, at q = (0, 1/2, 1/2), is 63 cm⁻¹, with 50% of its kinetic energy on Pd, 31% on F (15% on F2 and 15% on F3) and 18% on V. A mode can be low because its atoms are heavy, so these shares needn't show which atom is held most loosely.", "A separate calculation of its harmonic spectrum, by frozen waves, found no imaginary mode at its own wavevectors.", "The remaining notes are on the crystal's structure and ground state.", "The crystal's relaxation began in space group R-3 with 8 atoms in the primitive cell, and didn't keep that symmetry.", "Against the structure on which the magnetic orders were first compared, the lowest one's relaxation strains the crystal by up to 1.7% and shifts atoms by up to 0.08 Å.", "The crystal has moments on Pd, which has no U, and in our tests on such compounds the gap in r²SCAN+U was typically a third of HSE06's."]}, "run_times": {"this_property": ["Drawing of randomly displaced supercells: 2 s on 4 vCPUs (Intel Xeon).", "r²SCAN+U single point, 90 runs (spin-polarised): from 26 s (48 atoms, 12 k-points) to 6.9 min (80 atoms, 12 k-points) on 16 vCPUs (AMD EPYC), summing to 2.1 h.", "PBEsol+U single point, 4 runs (16 atoms, spin-polarised): from 10 s (24 k-points, light settings) to 20 s (54 k-points) on 4 vCPUs (AMD EPYC), summing to 60 s.", "PBEsol+U single point (16 atoms, 192 k-points, spin-polarised): 12 s on 16 vCPUs (AMD EPYC).", "PBEsol+U search for the lowest filling of the orbitals, 2 runs (16 atoms, 12 k-points, spin-polarised, light settings): 7 to 41 s each on 4 vCPUs (AMD EPYC).", "PBEsol+U relaxation (16 atoms, 54 k-points, spin-polarised, 7 steps): 17 s on 16 vCPUs (AMD EPYC).", "PBEsol+U single point with band energies, 2 runs (16 atoms, 192 k-points, spin-polarised): 14 s (bands at 133 k-points) and 18 s (bands at 36 k-points) on 16 vCPUs (AMD EPYC).", "PBEsol+U DFPT permittivity and Born charges with their ground state (16 atoms, 108 k-points, further k-points of its own for the field's response, spin-polarised): 71 s on 16 vCPUs (AMD EPYC).", "phono3py and FourPhonon, phonon Boltzmann transport with three-phonon scattering and randomly sampled four-phonon processes, after a fit of force constants to given forces (8 atoms, 1,331 three-phonon q-points): 9.9 min on 16 vCPUs (AMD EPYC).", "Together these used 37 vCPU-hours."]}}